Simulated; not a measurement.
{"formula": "Na2MgPuCl8", "space_group": "P2/m", "property": "relaxed structure and formation energy", "method": {"name": "r²SCAN+rVV10", "program": "dft", "known_error": "On compounds of Pa to Cm in our tests, with or without rVV10, it missed over 50 measured formation enthalpies by 0.07 to 0.08 eV per atom and 147 volumes by 2.2% on average."}, "notes": ["A learned potential took the relaxation's first steps, and DFT finished it. No distortion of lower symmetry was looked for, except any that an order of spins or orbitals brings, so the crystal may be unstable against one.", "The values with spin–orbit coupling rest on a further run, with no atom moved and the spins started along c. All the others leave it out. With Pa to Cm we haven't tested the coupling's effect on the formation energy against measurement, and it can differ much between functionals and between programs.", "The hull is built from a list of measured and predicted phases of these elements, in the same method. Most of those were relaxed by a learned potential and then loosely by DFT, which in a few left the potential's cell as it was.", "In our tests the cohesive energies of Th to Cm missed by up to 1 eV per atom.", "The density takes Pu's mass number as 244.", "A label such as Cl1 counts that element's sites, in the structure's order.", "The formation energy is relative to bcc Na, hcp Mg, distorted δ-Pu (not its usual form, antiferromagnetic in r²SCAN+rVV10, unlike the real metal) and Cl₂ molecules.", "Our list of phases has no other structure of this formula, so none was compared.", "A partly filled 5f shell has several states in r²SCAN, and a calculation can end in one that is up to 0.1 eV per atom above the lowest, with another gap and another ranking of the magnetic orders.", "The moments on plutonium are the spins alone, without the orbital moment, which opposes the spin and is usually as large or larger. The real moments on plutonium, and their order, may be quite different, or they may vanish.", "Plutonium has no stable isotope, so this crystal is radioactive.", "r²SCAN+rVV10 can choose the wrong magnetic order, or give one to a crystal that really has none."], "caution": "Some of these results are doubtful; see the notes after them.", "structure": {"cell": {"a": 6.042, "b": 7.913, "c": 6.396, "beta": 92.94}, "sites": [["Na", "2i", 0, 0.2303, 0], ["Mg", "1g", 0.5, 0, 0.5], ["Pu", "1h", 0.5, 0.5, 0.5], ["Cl", "2m", 0.2587, 0, 0.1936], ["Cl", "2n", 0.2444, 0.5, 0.164], ["Cl", "4o", 0.2729, 0.2493, 0.6499]], "relaxed_in": "r²SCAN+rVV10", "before_relaxation": {"source": "a calculated one from the Alexandria database", "space_group": "P2/m", "cell": {"a": 6.34, "b": 8.034, "c": 6.57, "beta": 95.14}, "sites": [["Na", "2i", 0, 0.2309, 0], ["Mg", "1g", 0.5, 0, 0.5], ["Pu", "1h", 0.5, 0.5, 0.5], ["Cl", "2m", 0.2464, 0, 0.2069], ["Cl", "2n", 0.2325, 0.5, 0.1792], ["Cl", "4o", 0.2936, 0.2543, 0.6564]]}}, "values": {"formation_energy_eV_per_atom": -2.128, "energy_above_hull_meV_per_atom": 42, "cohesive_energy_eV_per_atom": 3.65, "band_gap_eV": 0.99, "gap_is_direct": true, "least_direct_gap_eV": 0.99, "density_g_per_cm3": 3.25, "volume_Å3_per_atom": 25.45, "magnetic_order": "ferromagnetic", "kind_of_order_is_decided_in_this_method": false, "net_moment_μB_per_formula_unit": 4.0, "formation_energy_with_spin_orbit_eV_per_atom": -2.136, "band_gap_with_spin_orbit_eV": 1.01, "dimensions_of_bonding": 3, "is_polar": false, "nearest_neighbours_Å": {"Mg–Cl": 2.38, "Pu–Cl": 2.58, "Na–Cl": 2.66}, "neighbours": {"Na": "6 Cl (2 at 2.66, 2 at 2.77 and 2 at 2.85 Å) [NaCl₆ octahedron, angles 79 to 94°]", "Mg": "6 Cl (2 at 2.38 and 4 at 2.61 Å) [MgCl₆ octahedron, angles 82 to 98°]", "Pu": "6 Cl (2 at 2.58 and 4 at 2.62 Å) [PuCl₆ octahedron, angles 82 to 98°]", "Cl1": "1 Mg at 2.38 Å and 2 Na at 2.66 Å", "Cl2": "1 Pu at 2.58 Å and 2 Na at 2.77 Å", "Cl3": "1 Mg at 2.61 Å, 1 Pu at 2.62 Å and 1 Na at 2.85 Å"}, "shortest_distances_of_other_pairs_Å": {"Na–Na": 3.65, "Mg–Pu": 3.96}, "lowest_mixture_of_other_formulas": [{"formula": "PuCl4", "space_group": "C2/c", "share_of_atoms": 0.417, "formation_energy_eV_per_atom": -2.151, "structure_is_by_analogy": true}, {"formula": "Na6MgCl8", "space_group": "Fm-3m", "share_of_atoms": 0.417, "formation_energy_eV_per_atom": -2.165, "structure_is_from": "the Materials Project"}, {"formula": "MgCl2", "space_group": "R-3m", "share_of_atoms": 0.167, "formation_energy_eV_per_atom": -2.229, "structure_is_from": "the Materials Project"}], "energy_above_that_mixture_meV_per_atom": 42}, "notes_on_the_results": {"notes": ["A run with spin–orbit coupling can settle in several states, so it was started both afresh and from the saved density of a run without the coupling. The start from the density gives the values with the coupling, since it ended 22 meV per Pu atom below the fresh start, which had a gap of 1.16 eV. These starts can't rule out a still lower state. Each run that read the density was on the DFT code, and its time includes a repeat of the run that saved it.", "The lowest orders that were compared lie within 1 meV per magnetic atom of each other, so in this method the crystal would order only below about 10 K, if at all, unless other pairs of spins couple more strongly.", "Through its 6 Cl, Na shares edges with 2 Na, and corners with 4 Mg and 4 Pu. Through its 6 Cl, Mg shares edges with 2 Pu, and corners with 8 Na. Through its 6 Cl, Pu shares edges with 2 Mg, and corners with 8 Na.", "The magnetic order is undecided, since the lowest states are too close to rank with confidence.", "The band gap is direct, at the zone-boundary point k = (0.5, 0, 0). Both edges of the gap belong to the majority spin. r²SCAN puts the filled 5f levels of plutonium too high and the empty ones too low, so the real gap may be much wider than r²SCAN's, as it was by 1.5 to 2 eV in our tests of three dioxides. Here k is in the reciprocal axes of the conventional cell."]}, "run_times": {"relaxation_and_ground_state": ["The learned potential PET-OMat, first guess at the structure, which DFT may not use (12 atoms): 11 s on 4 vCPUs (AMD EPYC).", "r²SCAN+rVV10 single point, 4 runs (12 atoms, spin-polarised): from 47 s (36 k-points, light settings) to 2.0 min (36 k-points) on 4 vCPUs (Intel Xeon), summing to 4.9 min.", "r²SCAN+rVV10 single point, 9 runs (spin-polarised): from 17 s (24 atoms, 16 k-points, light settings) to 1.7 min (24 atoms, 64 k-points) on 16 vCPUs, summing to 5.9 min.", "r²SCAN+rVV10 relaxation, 2 runs (12 atoms, spin-polarised): 39 s (60 k-points, 2 steps) and 3.9 min (36 k-points, 11 steps) on 16 vCPUs (Intel Xeon).", "r²SCAN+rVV10 single point with band energies, 4 runs (12 atoms, spin-polarised): from 31 s (36 k-points, bands at 18 k-points) to 79 s (128 k-points, bands at 158 k-points) on 16 vCPUs (Intel Xeon), summing to 3.2 min.", "r²SCAN+rVV10+SOC single point with band energies, 2 runs (12 atoms, 36 k-points): 2.6 min (bands at 18 k-points) and 6.8 min (with a search for the band edges over many further k-points) on 16 vCPUs (Intel Xeon).", "r²SCAN+rVV10+SOC single point with band energies (12 atoms, 36 k-points, bands at 18 k-points): 11 min on 4 vCPUs (Intel Xeon).", "Together these used 7.2 vCPU-hours."]}}